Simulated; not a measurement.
{"formula": "CeO", "space_group": "Fm-3m", "property": "phonon-limited electrical resistivity", "method": {"name": "An attempt at harmonic phonons and their coupling to the electrons by linear response in r²SCAN, without spin–orbit coupling, and then at the Boltzmann equation, whose result our own script scales to the converged plasma energy", "program": "dft", "known_error": "In our tests it gave 0.35 to 1.6 times the measured resistivities of 37 compounds, and typically 0.85 times, but no crystal in those tests has f electrons among its bands."}, "notes": ["r²SCAN treats the f electrons of Ce as ordinary band electrons, which is wrong where they are nearly localised. Their repulsion, which is left out, makes them heavier and scatters the carriers, so the real resistivity may be several times higher. Spin–orbit coupling is left out, which may matter with Ce.", "The remaining notes are on the crystal's structure and ground state.", "r²SCAN leaves the 4f electron of trivalent Ce at the Fermi level, which can make an insulator a metal. A partly filled 4f shell has several states in r²SCAN, and a calculation can end in one that is up to 0.1 eV per atom above the lowest.", "Without a U, r²SCAN can turn an insulating oxide or halide with moments into a metal.", "r²SCAN can give a metal moments that are too large, or that the real one lacks, and can choose the wrong order."], "caution": "The crystal's structure or ground state is in some doubt; see the notes after the results.", "structure": {"cell": {"a": 5.013}, "sites": [["Ce", "4a", 0, 0, 0], ["O", "4b", 0.5, 0.5, 0.5]], "relaxed_in": "r²SCAN", "starting_structure": "a calculated one from the Materials Project"}, "values": {"resistivity_300K_microohm_cm": null}, "ground_state": {"method": "r²SCAN", "program": "dft", "energy_above_hull_meV_per_atom": 0, "magnetic_order": "antiferromagnetic", "kind_of_order_is_decided_in_this_method": false}, "notes_on_the_results": {"notes": ["No value is given. The ground state has moments, which a run in PBEsol didn't keep, and this calculation is of the crystal without them.", "Its Fermi surface has features that are too fine for the mesh. There were 4 runs, in which the phonons' mesh, the k-points and the Fermi surface's mesh stood for supercells of the following widths. At 14, 42 and 119 Å, the Fermi surface wasn't well resolved, and λ was 0.11. At 14, 42 and 162 Å, the same happened. At 14, 42 and 211 Å, the same happened. At 14, 42 and 274 Å, the Fermi surface wasn't well resolved, and λ was 0.10. No larger mesh was tried, by our limits on a calculation's memory and time. The run's numbers follow all the same. They may be far off.", "The DFT code relaxed the crystal again in r²SCAN, where its volume is 2.7% smaller. Linear response gave its harmonic phonons and their coupling to the electrons, on a mesh that stands for a supercell 14 Å wide. The electrons' smearing of 0.4 eV, with which the phonons were calculated, can hide a weak charge-density wave. For the sums over the Fermi surface, the phonons and their coupling were interpolated onto a much denser mesh.", "By the Boltzmann equation, phonons give a perfect crystal 10.8 μΩ cm at 300 K.", "Carriers, in r²SCAN: a plasma energy of 2.92 eV, 1.18 states per eV per atom at the Fermi level, and a root mean square speed of 0.21 × 10⁶ m/s.", "Scattering: λ = 0.10, and λ_tr = 0.12 with each collision counted by how much it turns the current. Half of λ_tr comes from phonons under 19.1 meV. The lifetime, by Drude's formula, is 53.2 fs.", "In μΩ cm, the resistivity is 1207 λ_tr over the square of the plasma energy in eV, times 0.92 for how fully 300 K excites the phonons, and times 0.67 for the rest: the current favours the states that scatter least, and the bands change within kT of the Fermi level. With only the temperature and the phonons' excitation changed, as in Ziman's formula, it rises by 0.384% per K at 300 K, and falls to 1.39 μΩ cm at 77 K, where that formula errs high. Half of the resistivity at 77 K comes from phonons under 16.6 meV.", "The mean free path, weighted by the current, is 15.6 nm. A square wire 8 nm wide along an edge of the cubic cell would have 21.7 μΩ cm, if its walls scatter every electron diffusely. Wires in other directions may differ: in our two tests on cubic metals, they gave up to 7% more in NiAl, and about twice as much in ReO₃.", "By Drude's formula, the resistivity is scaled from the plasma energy on the Fermi surface's mesh to the converged one. The mean free path isn't scaled, and its change with the mesh isn't given. With an eighth of the points on the mesh for the Fermi surface, the resistivity comes out within 1%, and the wire's differs by under 1%. The density of states on the mesh for the Fermi surface is 13% above the converged one, so λ is probably about as much too high. The figure that is given for the states at the Fermi level is the converged one, and not the mesh's. These numbers are from the run at 14, 42 and 274 Å.", "The remaining notes are on the crystal's structure and ground state.", "The magnetic order is undecided, since the states that were compared may fill their orbitals differently."]}, "run_times": {"this_property": ["r²SCAN single point (2 atoms, 7×7×7 k-mesh): 4 s on 4 vCPUs (AMD EPYC).", "r²SCAN relaxation, 2 runs (2 atoms): 6 s (14×14×14 k-mesh, 4 steps) and 7 s (19×19×19 k-mesh, 2 steps) on 4 vCPUs (AMD EPYC).", "r²SCAN DFPT electron–phonon coupling with its ground state, Boltzmann resistivity and Eliashberg equations, 2 runs (2 atoms, 12×12×12 k-mesh, 4×4×4 q-mesh): 2.7 min (34×34×34 fine k- and q-mesh) and 3.7 min (46×46×46 fine k- and q-mesh) on 16 vCPUs (AMD EPYC).", "r²SCAN DFPT electron–phonon coupling with its ground state, Boltzmann resistivity and Eliashberg equations, 2 runs (2 atoms, 12×12×12 k-mesh, 4×4×4 q-mesh): 2.5 min (60×60×60 fine k- and q-mesh) and 14 min (78×78×78 fine k- and q-mesh) on 60 vCPUs.", "Together these used 18 vCPU-hours."]}}